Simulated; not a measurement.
{"formula": "Ra3SrTe4", "space_group": "Cmmm", "property": "refractive index and optical absorption", "method": {"name": "r²SCAN+rVV10 by independent particles, moved to HSE06's gap, without excitons, local fields, phonons or spin–orbit coupling", "program": "dft", "known_error": "In our tests on 54 crystals with direct gaps over 1.2 eV, it missed the refractive index measured below the gap by 3% on average, while Abbe numbers were about a quarter too high, and absorption near the edge was often only half the measured."}, "notes": ["If p, d or f levels of Te form a band edge, spin–orbit coupling mixes them, which can brighten a weak or forbidden transition, though not one that parity forbids.", "The onsets share the error of HSE06's gap. In our tests on 150 semiconductors to which it gave 1 to 4 eV, HSE06 missed the measured gap by 0.3 eV on average, and was up to about 1 eV too narrow in ionic ones.", "The remaining notes are on the crystal's structure and ground state.", "Nearly all the compounds of Ra from which the hull is built are copies of like elements' compounds, so a missing competing phase is likelier than usual.", "The gap in r²SCAN+rVV10 is typically 20 to 30% too narrow, by our tests.", "With spin–orbit coupling a gap in r²SCAN+rVV10 is usually too narrow, so it needn't be nearer the real one than the gap without."], "caution": "Some of these results are doubtful; see the notes after them.", "structure": {"cell": {"a": 10.027, "b": 14.169, "c": 5.008}, "sites": [["Ra", "2a", 0, 0, 0], ["Ra", "4f", 0.25, 0.25, 0.5], ["Sr", "2b", 0.5, 0, 0], ["Te", "4h", 0.2631, 0, 0.5], ["Te", "4i", 0, 0.257, 0]], "relaxed_in": "r²SCAN+rVV10", "starting_structure": "a guess, made by putting other elements into another crystal's structure, with its cell estimated from like compounds, by learned potentials and a fit to DFT's volumes"}, "values": {"refractive_index_at_long_wavelengths": 2.3, "electronic_permittivity": 5.29, "refractive_index_at_589_nm": 2.49, "refractive_index_at_589_nm_by_polarisation": {"along a": 2.49, "along b": 2.49, "along c": 2.48}, "birefringence_at_long_wavelengths": 0.004, "birefringence_at_589_nm": 0.007, "abbe_number": null, "onset_of_direct_absorption_at_1_per_μm_eV": 2.75, "onset_above_band_gap_eV": 0.26, "onset_of_direct_absorption_at_10_per_μm_eV": 3.08, "direct_absorption_at_589_nm_per_μm": 0, "efficiency_of_an_ideal_solar_cell_0.5_μm_thick_by_direct_absorption_percent": 7.8}, "ground_state": {"method": "r²SCAN+rVV10", "program": "dft", "energy_above_hull_meV_per_atom": 22, "magnetic_order": "none"}, "notes_on_the_results": {"notes": ["Every transition is moved up by 0.39 eV, which makes the least direct gap 2.50 eV, as in HSE06. That is also its band gap, to within 0.02 eV.", "The transition across r²SCAN+rVV10's least direct gap, at Γ, is weak: its Kane energy 2|p|²/m is 0.12 eV, as a mean over polarisations (0.08 along a, 0.00 along b and 0.28 along c). That is summed over the 3 transitions within about 0.03 eV of the lowest. The first transition at that point whose mean Kane energy is 1 eV or more lies 0.37 eV higher.", "The polarisations' onsets lie close together: their spread, from where one reaches 1 per μm to where all do, is 0.06 eV.", "Up to 9 eV, the mean ε₂, smoothed by 0.1 eV, has a peak of 8.6 at 6.4 eV.", "The mean index rises by 0.2004 from 656 to 486 nm, for an Abbe number of 7.4, which doesn't count, since the crystal absorbs at or near those wavelengths.", "Sunlight (AM1.5G) offers 6.4 mA/cm² above the band gap of 2.48 eV, of which a film 500 nm thick on a mirror, with no reflection at its front, absorbs 3.9. With only the radiative loss of a perfect absorber with that gap, a film's efficiency would be 7.8%.", "Spin–orbit coupling, which is left out, narrows the least direct gap by 0.33 eV, and may move the onsets by as much. A solar cell's efficiency could be far from this one."]}, "run_times": {"this_property": ["HSE06 single point with band energies (8 atoms, 45 k-points, bands at 3 k-points): 19 s on 32 vCPUs (AMD EPYC).", "r²SCAN+rVV10 single point with independent-particle optics, 2 runs (8 atoms, 54 k-points): 51 s (1 k-point for the optics, 39 empty bands) and 12 min (79 empty bands, k·p interpolation between the k-points) on 4 vCPUs (Intel Xeon).", "Together these used 60 vCPU-minutes."]}}